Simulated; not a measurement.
{"formula": "Cu4CdZnSn2S8", "space_group": "P-42m", "property": "piezoelectric response", "method": {"name": "r²SCAN, from the Berry phases and stresses of strained cells, the Born charges and the vibrations at Γ, at 0 K", "program": "dft", "known_error": "In our tests of r²SCAN on three crystals like wurtzite, d₃₃ was 2 to 20% from the measured one, and a soft crystal's coefficients, or those whose electrons' and atoms' parts largely cancel, can be much further off."}, "notes": ["The coefficients are the independent ones of one domain, in Voigt's notation, with x along a and y in the plane of a and b. e is for a held strain, and d for a free crystal.", "The values leave out spin–orbit coupling.", "The remaining notes are on the crystal's structure and ground state.", "r²SCAN puts Cu's and Ag's filled d levels too high, so such a compound's gap is typically 0.6 to 1.1 eV too narrow, and can close."], "caution": "Some of these results are doubtful; see the notes after them.", "values": {"largest_longitudinal_e_C_per_m2": 0.26, "largest_longitudinal_d_pC_per_N": 3.3, "largest_shear_d_pC_per_N": 7.1, "size_of_hydrostatic_d_pC_per_N": 0.0, "largest_longitudinal_g_mV_m_per_N": 29.8, "largest_thickness_coupling_k2_percent": 0.5, "largest_shear_thickness_coupling_k2_percent": 1.7, "largest_clamped_film_e31f_C_per_m2": 0.27, "largest_harvesting_figure_GPa": 0.7, "e_C_per_m2": {"e14": 0.27, "e36": 0.13}, "d_pC_per_N": {"d14": 7.1, "d36": 3.1}, "elastic_constants_GPa": {"C11": 97.3, "C12": 65.0, "C13": 62.6, "C33": 97.6, "C44": 38.1, "C66": 42.5}}, "structure": {"cell": {"a": 5.488, "c": 10.894}, "sites": [["Cu", "4m", 0, 0.5, 0.256], ["Cd", "1a", 0, 0, 0], ["Zn", "1b", 0.5, 0.5, 0.5], ["Sn", "1c", 0, 0, 0.5], ["Sn", "1d", 0.5, 0.5, 0], ["S", "4n", 0.2569, 0.2569, 0.142], ["S", "4n", 0.2558, 0.2558, 0.6303]], "relaxed_in": "r²SCAN", "starting_structure": "a calculated one from the Materials Project"}, "ground_state": {"method": "r²SCAN", "program": "dft", "energy_above_hull_meV_per_atom": 10, "magnetic_order": "none"}, "notes_on_the_results": {"notes": ["The longitudinal e is largest in size along (x, y, z) = (0.58, 0.58, 0.58), at +0.26 C/m². Of that, −0.69 comes from the electrons with the atoms held, and +0.95 from the atoms' shifts.", "A plate's most nearly longitudinal thickness vibration has a coupling k² of up to 0.5%, with the plate's normal along (x, y, z) = (0.58, 0.58, 0.58). Along it, the static permittivity with the cell held is 12.5, and the stiffness against stretching is 127 GPa. A shear thickness vibration's k² is up to 1.7%, with the normal along the lattice's [110]. Its motion is along (x, y, z) = (0.00, 0.00, 1.00), with an e of 0.27 C/m² in size and a stiffness at zero field of 38.1 GPa. The static permittivity along that normal is 12.6.", "In a film that its substrate holds in the plane, the transverse coefficient e₃₁,f, which is the charge on its faces for a stretch in the plane, is up to 0.27 C/m² in size, with the film's normal along a. With that normal, e₃₁,f is −0.27 C/m² for a stretch along (x, y, z) = (0.00, 0.71, −0.71), against +0.27 for one across that. Of the −0.27, +0.63 comes from the electrons with the atoms held, and −0.90 from the atoms' shifts, to which the vibration at 228 cm⁻¹ (73% S and 22% Cu, by kinetic energy) gives −0.56. The harvesting figure e₃₁,f²/ε is up to 0.7 GPa, with the normal along a, where the film's relative permittivity is 12.6.", "In size, the largest longitudinal d is 3.3 pC/N, along (x, y, z) = (0.58, 0.58, 0.58). The largest voltage coefficient g of a plate with electrodes on its faces, which is d over the free crystal's permittivity, both along its normal, is 29.8 mV m/N, along (x, y, z) = (0.57, 0.57, 0.58). The largest shear coefficient of any cut is 7.1 pC/N in size, with the field along a, and the shear in the plane normal to the field. The crystal isn't polar, so an equal pressure on all sides gives no polarisation.", "The electrons' and the atoms' parts largely cancel, so e and the figures that follow from it are rough."]}, "run_times": {"this_property": ["r²SCAN DFPT Γ-point phonons, permittivity and Born charges with their ground state (16 atoms, 128 k-points, further k-points of its own for the field's response): 2.9 min on 16 vCPUs (AMD EPYC).", "r²SCAN single point with Berry-phase polarisation, 5 runs (16 atoms, 405 k-points): 78 s to 2.6 min each on 16 vCPUs (AMD EPYC), summing to 10 min.", "Together these used 3.5 vCPU-hours."]}}